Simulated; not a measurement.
{"formula": "Sc3Co4Ga2", "space_group": "C2/m", "property": "Bader charges", "method": {"name": "r²SCAN, with Bader's analysis of the density", "program": "our DFT code", "known_error": "In our tests on over 100 crystals, our DFT code's and VASP's mean charges of an element differed by 0.01 e in the median, and by about 0.3 e at most, in perchlorates, where our DFT code's match a calculation with all the electrons."}, "notes": ["Sites are numbered by element in the order of the structure's list, and are given only where an element's atoms differ by 0.05 e or more.", "A Bader charge is not an oxidation state: in a salt it's usually smaller, and in an alloy it also counts how the atoms share the space.", "Our own script averages the atoms' charges, and gives any maximum of the density on a bond between two like atoms of a non-metal or metalloid to those atoms.", "Electrons between the atoms, as in an electride, count as an atom's unless the density has a maximum there.", "The remaining notes are on the crystal's structure and ground state.", "r²SCAN puts the magnetic metals Cr, Fe and Co too low in energy beside many of their compounds, so one that has been made can seem unstable, most of all where that element is among its competing phases.", "r²SCAN can give a metal moments that are too large, or that the real one lacks, and can choose the wrong order."], "values": {"mean_charges_e": {"Sc": 1.52, "Co": -0.86, "Ga": -0.57}, "charges_of_unlike_sites_e": {"Co1": -0.98, "Co2": -0.73}, "mean_basin_volumes_Å3": {"Sc": 12.0, "Co": 17.7, "Ga": 18.7}}, "structure": {"cell": {"a": 9.18, "b": 4.107, "c": 7.814, "beta": 101.47}, "sites": [["Sc", "2a", 0, 0, 0], ["Sc", "4i", 0.3785, 0, 0.6163], ["Co", "4i", 0.0846, 0, 0.6274], ["Co", "4i", 0.2521, 0, 0.9216], ["Ga", "4i", 0.3042, 0, 0.2394]], "relaxed_in": "r²SCAN", "starting_structure": "a calculated one from the Alexandria database"}, "ground_state": {"method": "r²SCAN", "program": "our DFT code", "energy_above_hull_meV_per_atom": 142, "magnetic_order": "ferromagnetic"}, "run_times": {"this_property": ["Our DFT code, r²SCAN single point with Bader charges (9 atoms, 768 k-points, spin-polarised): 55 s on 16 vCPUs (AMD EPYC)."]}}